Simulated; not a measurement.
{"material": "amorphous Sr₀.₇Nb₀.₃O₁.₄₅ on GaN", "family": "amorphous insulators on GaN and silicon carbide", "design": {"channel": "GaN", "host": "Sr", "guest": "Nb", "share": 0.3, "nitrogen": 0}, "what": "one cell of amorphous Sr₀.₇Nb₀.₃O₁.₄₅", "formula": "Nb12Sr28O58", "method": "Quenched from the melt with the learned potential PET-MAD, which also gave the vibrations, and relaxed with its cell in r²SCAN (our DFT code). The gap with vibrations is from one snapshot, so its difference from the gap at rest is noisy. A gap is at Γ. It passes over one filled level for every 20 anions, and up to as many empty ones that are spread over fewer than ten atoms. Our DFT code is version 0.2.0, and VASP is version 6.6.1, in our patched build r10. PET-MAD gives forces in two ways, as the gradient of its energy and by a quicker direct prediction, which needn't agree with it. This cell was quenched with the gradient, and the glasses in the method's own check against measurements with the direct forces. The optical permittivity is from r²SCAN in VASP.", "check_against_measurements": {"summary": "Barriers for holes were compared with 18 photoemission values from three groups, mostly of simple oxides on GaN. A change of insulator within one group's values was 0.63 eV off, against 1.03 eV for predicting no change, but among the metal oxides alone it was hardly better than predicting no change. Barriers for electrons failed the same check (1.6 eV off, no better than no change), and oxynitrides, the interface's own dipole and the other properties are unchecked.", "properties": {"barrier for holes": {"bar": "missed, with an error in a change of 0.63 eV, where 0.5 was allowed and predicting no change gives 1.03", "least_change_taken_as_resolved": "0.65 eV"}}, "failed": {"barrier for electrons": "an error in a change of 1.63 eV, against a bar of 0.50 and 1.60 for predicting no change"}}, "known_limit": "Against 12 measured cases on GaN and SiC, ten of this method's conduction edges were within about 0.8 eV, as often high as low. MgO's was about 3 eV too low, and that of an oxide of Al and Ti 1.5 eV too high. So a change in the barrier for electrons between insulators was no better than predicting none.", "caveats": ["By our own rule, a cell is partly crystallised if its cations' strongest Bragg peak is over half a perfect crystal's. Glassy ones have 0.15 to 0.4 of it, and some lie between.", "The hybrid's gaps of these glasses can miss those of real films by about 2 eV either way. Silica's is 9.9 eV against a measured 8.9 (Afanas'ev and Stesmans, 2000), and MgO's barriers on GaN are 2.3 eV for holes and 0.1 for electrons, against a measured 1.2 and 2.8 (Supardan and colleagues, 2019)."], "quench_ps": 13.8, "partly_crystallised": false, "density_g_cm3": 4.302, "optical_permittivity_zz": 3.234, "gap_ev": {"r2scan": 3.235, "hse06": 4.218, "dielectric_dependent_pbe0": 5.463, "dielectric_dependent_pbe0_with_vibrations": 4.931}, "cations": {"Nb": {"anions_around": 4.667, "median_bond_angstrom": 1.874}, "Sr": {"anions_around": 6.071, "median_bond_angstrom": 2.533}}, "largest_force_left_ev_angstrom": 0.068, "structure_from_learned_potential": {"lattice_angstrom": [[11.99, 0.0, 0.0], [0.0, 11.99, 0.0], [0.0, 0.0, 11.99]], "sites_fractional": [["Nb", 0.5804, 0.2879, 0.6727], ["Nb", 0.4888, 0.8272, 0.9584], ["Nb", 0.0313, 0.176, 0.9563], ["Sr", 0.2074, 0.6741, 0.0101], ["Sr", 0.5232, 0.5807, 0.1609], ["O", 0.2562, 0.8311, 0.6743], ["O", 0.5792, 0.7686, 0.0685], ["Sr", 0.2584, 0.4443, 0.5569], ["O", 0.8379, 0.7014, 0.3421], ["O", 0.0407, 0.1049, 0.6071], ["O", 0.4625, 0.7282, 0.8434], ["O", 0.2379, 0.776, 0.4146], ["O", 0.0667, 0.2421, 0.3766], ["Nb", 0.4669, 0.2797, 0.1981], ["O", 0.2612, 0.4214, 0.8344], ["O", 0.5459, 0.2281, 0.3222], ["O", 0.4929, 0.9133, 0.2635], ["O", 0.6903, 0.9201, 0.386], ["Sr", 0.5654, 0.5177, 0.5012], ["O", 0.4624, 0.9463, 0.5169], ["Sr", 0.7668, 0.9675, 0.9294], ["O", 0.0997, 0.8517, 0.9209], ["Nb", 0.7292, 0.6979, 0.7336], ["O", 0.6727, 0.1697, 0.755], ["Sr", 0.3813, 0.1641, 0.4384], ["O", 0.6723, 0.8339, 0.6609], ["Sr", 0.1409, 0.9727, 0.4738], ["Sr", 0.8714, 0.1779, 0.722], ["O", 0.4393, 0.5234, 0.344], ["O", 0.8954, 0.2648, 0.5417], ["O", 0.877, 0.8589, 0.0737], ["O", 0.7126, 0.5914, 0.8552], ["O", 0.5587, 0.1773, 0.5612], ["Sr", 0.3115, 0.2436, 0.7467], ["O", 0.7915, 0.1794, 0.2668], ["Sr", 0.0677, 0.4624, 0.8063], ["Sr", 0.5281, 0.5247, 0.8307], ["Sr", 0.2536, 0.9686, 0.8424], ["O", 0.4007, 0.078, 0.7815], ["O", 0.3968, 0.544, 0.9986], ["Sr", 0.2963, 0.8864, 0.2184], ["O", 0.7004, 0.1196, 0.0375], ["O", 0.8884, 0.4662, 0.1646], ["O", 0.9465, 0.0568, 0.9016], ["Sr", 0.0774, 0.4093, 0.245], ["Sr", 0.7333, 0.8053, 0.2106], ["Sr", 0.8449, 0.6331, 0.9954], ["Sr", 0.2351, 0.1588, 0.1559], ["O", 0.5678, 0.3773, 0.1276], ["O", 0.3436, 0.868, 0.0066], ["Nb", 0.0607, 0.2427, 0.5329], ["O", 0.5257, 0.7253, 0.4247], ["O", 0.3383, 0.6864, 0.2148], ["O", 0.8498, 0.6569, 0.6431], ["O", 0.9629, 0.5268, 0.3668], ["O", 0.2008, 0.5439, 0.3651], ["Sr", 0.8843, 0.4713, 0.5492], ["Sr", 0.6335, 0.0686, 0.2155], ["Sr", 0.5631, 0.0146, 0.6858], ["O", 0.0189, 0.2323, 0.1028], ["O", 0.0275, 0.6213, 0.9119], ["O", 0.7348, 0.4629, 0.3851], ["O", 0.4517, 0.3738, 0.6072], ["O", 0.6913, 0.3807, 0.6179], ["Nb", 0.5408, 0.8765, 0.4035], ["Sr", 0.5279, 0.1593, 0.9363], ["Sr", 0.9663, 0.0958, 0.2715], ["Sr", 0.0441, 0.724, 0.3396], ["O", 0.2269, 0.2368, 0.5559], ["O", 0.0563, 0.7829, 0.552], ["O", 0.1771, 0.4649, 0.0637], ["O", 0.1047, 0.7831, 0.1473], ["O", 0.3598, 0.2895, 0.0306], ["O", 0.8191, 0.7858, 0.838], ["O", 0.9791, 0.9211, 0.37], ["O", 0.0866, 0.0188, 0.1036], ["O", 0.0661, 0.3854, 0.6111], ["Sr", 0.7195, 0.2551, 0.4317], ["Nb", 0.201, 0.7241, 0.5791], ["Nb", 0.3277, 0.6293, 0.3594], ["Sr", 0.0048, 0.7511, 0.7659], ["O", 0.5977, 0.6217, 0.6684], ["O", 0.3397, 0.633, 0.5373], ["O", 0.5657, 0.9455, 0.8966], ["O", 0.3278, 0.3059, 0.2627], ["O", 0.1496, 0.6073, 0.6674], ["O", 0.7248, 0.6147, 0.1749], ["Nb", 0.0317, 0.8842, 0.0554], ["Nb", 0.8232, 0.5459, 0.2866], ["O", 0.2513, 0.048, 0.3238], ["Nb", 0.3015, 0.4228, 0.9852], ["Sr", 0.4655, 0.7646, 0.641], ["Sr", 0.8443, 0.8352, 0.4976], ["Sr", 0.7823, 0.2907, 0.1071], ["O", 0.5098, 0.3216, 0.8139], ["O", 0.1786, 0.1554, 0.9146], ["O", 0.9719, 0.2874, 0.8658], ["O", 0.4558, 0.1362, 0.1363]]}, "structure_after_r2scan": {"lattice_angstrom": [[11.792, 0.029, 0.126], [0.029, 12.385, -0.04], [0.126, -0.04, 11.886]], "sites_fractional": [["Nb", 0.577, 0.2948, 0.6771], ["Nb", 0.492, 0.8275, 0.9605], ["Nb", 0.031, 0.1762, 0.9489], ["Sr", 0.2068, 0.6668, 0.0101], ["Sr", 0.5256, 0.5743, 0.15], ["O", 0.2538, 0.8273, 0.6793], ["O", 0.5797, 0.7669, 0.0708], ["Sr", 0.2628, 0.4508, 0.5649], ["O", 0.8375, 0.6939, 0.3422], ["O", 0.0473, 0.1142, 0.5988], ["O", 0.468, 0.7331, 0.8428], ["O", 0.242, 0.7765, 0.4176], ["O", 0.0747, 0.2495, 0.3711], ["Nb", 0.4668, 0.2796, 0.1995], ["O", 0.2617, 0.412, 0.8289], ["O", 0.5458, 0.2275, 0.3234], ["O", 0.4778, 0.933, 0.2638], ["O", 0.6833, 0.9138, 0.3794], ["Sr", 0.5687, 0.5198, 0.4985], ["O", 0.459, 0.9512, 0.5187], ["Sr", 0.7731, 0.9667, 0.9285], ["O", 0.0943, 0.8462, 0.9241], ["Nb", 0.7257, 0.7005, 0.7324], ["O", 0.6709, 0.1746, 0.7485], ["Sr", 0.3709, 0.1594, 0.4309], ["O", 0.674, 0.837, 0.6623], ["Sr", 0.1362, 0.963, 0.4825], ["Sr", 0.8709, 0.1895, 0.7189], ["O", 0.446, 0.5281, 0.3395], ["O", 0.8988, 0.2689, 0.5357], ["O", 0.8741, 0.8664, 0.0796], ["O", 0.7022, 0.592, 0.8476], ["O", 0.5315, 0.1908, 0.5713], ["Sr", 0.3092, 0.2338, 0.7469], ["O", 0.7965, 0.1741, 0.2719], ["Sr", 0.0672, 0.4621, 0.8091], ["Sr", 0.515, 0.5263, 0.8075], ["Sr", 0.2516, 0.9649, 0.8501], ["O", 0.3996, 0.0732, 0.7871], ["O", 0.3982, 0.5392, 0.9883], ["Sr", 0.2829, 0.8835, 0.2211], ["O", 0.7077, 0.1211, 0.0353], ["O", 0.8954, 0.4598, 0.166], ["O", 0.9466, 0.0656, 0.8859], ["Sr", 0.0932, 0.4129, 0.2506], ["Sr", 0.7325, 0.7955, 0.2118], ["Sr", 0.8355, 0.6275, 0.9893], ["Sr", 0.2347, 0.155, 0.1533], ["O", 0.569, 0.3756, 0.1311], ["O", 0.3443, 0.8663, 0.0103], ["Nb", 0.0668, 0.2494, 0.5281], ["O", 0.5049, 0.7354, 0.4078], ["O", 0.3393, 0.6864, 0.2119], ["O", 0.8487, 0.6583, 0.6416], ["O", 0.967, 0.5261, 0.3673], ["O", 0.2064, 0.5532, 0.3723], ["Sr", 0.8851, 0.4712, 0.5506], ["Sr", 0.6378, 0.0697, 0.2149], ["Sr", 0.5628, 0.0223, 0.6833], ["O", 0.0153, 0.2162, 0.1006], ["O", 0.0255, 0.6185, 0.9139], ["O", 0.7379, 0.4594, 0.3835], ["O", 0.4601, 0.401, 0.6235], ["O", 0.6958, 0.3793, 0.6204], ["Nb", 0.5288, 0.8827, 0.3966], ["Sr", 0.5325, 0.1584, 0.9369], ["Sr", 0.9758, 0.0907, 0.2806], ["Sr", 0.0461, 0.716, 0.3468], ["O", 0.2341, 0.2503, 0.5551], ["O", 0.0554, 0.7772, 0.5551], ["O", 0.1795, 0.4644, 0.0595], ["O", 0.1012, 0.7717, 0.1522], ["O", 0.3597, 0.2921, 0.0355], ["O", 0.8136, 0.7808, 0.843], ["O", 0.9774, 0.9154, 0.374], ["O", 0.0973, 0.003, 0.1089], ["O", 0.0653, 0.3871, 0.6118], ["Sr", 0.7205, 0.2611, 0.4298], ["Nb", 0.2034, 0.7218, 0.5822], ["Nb", 0.3366, 0.6358, 0.3592], ["Sr", 0.0043, 0.7456, 0.7689], ["O", 0.5972, 0.6316, 0.6557], ["O", 0.3448, 0.6361, 0.5419], ["O", 0.5685, 0.9452, 0.9022], ["O", 0.3231, 0.3017, 0.2663], ["O", 0.1502, 0.6078, 0.6708], ["O", 0.7281, 0.6083, 0.1727], ["Nb", 0.0327, 0.8758, 0.0646], ["Nb", 0.8275, 0.5416, 0.2846], ["O", 0.2354, 0.046, 0.3256], ["Nb", 0.3053, 0.4188, 0.9792], ["Sr", 0.4668, 0.7736, 0.64], ["Sr", 0.8377, 0.8294, 0.4952], ["Sr", 0.7946, 0.2833, 0.1109], ["O", 0.5067, 0.321, 0.8214], ["O", 0.1826, 0.1531, 0.9128], ["O", 0.9741, 0.2907, 0.8666], ["O", 0.4586, 0.1407, 0.1365]]}, "run_times": ["r²SCAN and HSE06 on the channel's crystal in our DFT code (4 atoms): 11 s on 16 vCPUs (Intel Xeon).", "melt and quench of the insulator on the channel with PET-MAD, 10 runs (275 atoms): 830 to 1,552 s each on 16 vCPUs (AMD EPYC, Intel Xeon).", "r²SCAN relaxation of the stack in our DFT code, 10 runs (365 atoms): 424 to 785 s each on 16 vCPUs (AMD EPYC, Intel Xeon).", "melt, quench and vibrations of the glass with PET-MAD, on its energy's gradient, 6 runs (98 atoms): 3,499 to 3,611 s each on 4 vCPUs (AMD EPYC).", "r²SCAN relaxation of the glass in our DFT code, 6 runs (98 atoms): 109 to 574 s each on 16 vCPUs (AMD EPYC, Intel Xeon).", "levels of the glass in our DFT code, once with HSE06 and twice with dielectric-dependent PBE0, 6 runs (98 atoms): 248 to 637 s each on 16 vCPUs (AMD EPYC, Intel Xeon)."]}